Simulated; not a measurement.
{"formula": "PbSnTe2", "space_group": "P4/mmm", "property": "Mössbauer parameters", "of": {"nucleus": "119Sn"}, "method": {"name": "r²SCAN+rVV10", "program": "dft", "known_error": "In our tests its isomer shifts missed 27 measured ones by 0.12 mm/s on average, and its splittings were typically a quarter off, and too large for tin(II)."}, "notes": ["The parameters are for atoms at rest. Velocities are for the γ ray of 23.87 keV. The splitting has the sign of eQVzz, for the excited level's tabulated quadrupole moment Q of −132 mb (Stone, IAEA, INDC(NDS)-0833, 2021).", "The isomer shift is against CaSnO₃ or SnO₂, from the density at the nucleus by a straight line that is fitted to the measured shifts of 27 sites. How well it ranks similar crystals hasn't been tested.", "Spin–orbit coupling is left out, which can move the gradients at and beside Pb, Sn and Te. In our tests it moved some heavy elements' by next to nothing, and Bi's in Bi₂Se₃ by over half.", "The remaining notes are on the crystal's structure and ground state.", "Without spin–orbit coupling, the gap in r²SCAN+rVV10 of a compound of Pb, Bi or Po can be far wider than the real one, as it is in PbTe and Bi₂Te₃.", "With spin–orbit coupling a gap in r²SCAN+rVV10 is usually too narrow, so it needn't be nearer the real one than the gap without."], "structure": {"cell": {"a": 4.537, "c": 6.414}, "sites": [["Pb", "1a", 0, 0, 0], ["Sn", "1d", 0.5, 0.5, 0.5], ["Te", "1b", 0, 0, 0.5], ["Te", "1c", 0.5, 0.5, 0]], "relaxed_in": "r²SCAN+rVV10", "starting_structure": "an ordered model of a disordered alloy, made by putting other elements into a structure from the Materials Project or the Crystallography Open Database and relaxing it with the learned potential PET-OMat"}, "values": {"sites": {"Sn": {"isomer_shift_mm_per_s": 3.55, "quadrupole_splitting_mm_per_s": -0.01, "Vzz_1e21_V_per_m2": 0.146, "asymmetry": 0, "Vzz_axis": "along c (towards a neighbouring Te)"}}}, "ground_state": {"method": "r²SCAN+rVV10", "program": "dft", "energy_above_hull_meV_per_atom": 8, "magnetic_order": "none"}, "notes_on_the_results": {"notes": ["By Löwdin's projections, Sn's valence shell holds 1.90 s and 1.92 p electrons, of which the p orbital along the axis of Vzz holds 0.64 electrons, and the two across it 0.64 each on average. These counts move charge from anions to cations, so they compare only between sites with like neighbours, and to about 0.03 electron. In our tests an imbalance of under 0.2 electron followed the gradient poorly. In a few test crystals an s electron was worth about +3.6 mm/s of shift, and a p electron −0.4."]}, "run_times": {"this_property": ["r²SCAN+rVV10 single point with electric field gradients (4 atoms, 256 k-points): 5 s on 4 vCPUs (AMD EPYC).", "r²SCAN+rVV10 single point (4 atoms, 256 k-points): 7 s on 4 vCPUs (AMD EPYC).", "Together these used 48 vCPU-seconds."]}}